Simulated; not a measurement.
{"formula": "Rb3CrPu2Te6", "space_group": "C2/m", "property": "Bader charges", "method": {"name": "r²SCAN+rVV10, with Bader's analysis of the density", "program": "our DFT code", "known_error": "In our tests on over 100 crystals, our DFT code's and VASP's mean charges of an element differed by 0.01 e in the median, and by about 0.3 e at most, in perchlorates, where our DFT code's match a calculation with all the electrons."}, "notes": ["A Bader charge is not an oxidation state: in a salt it's usually smaller, and in an alloy it also counts how the atoms share the space.", "Our own script averages the atoms' charges, and gives any maximum of the density on a bond between two like atoms of a non-metal or metalloid to those atoms.", "The values leave out spin–orbit coupling.", "The remaining notes are on the crystal's structure and ground state.", "A partly filled 5f shell has several states in r²SCAN, and a calculation can end in one that is up to 0.1 eV per atom above the lowest, with another gap and another ranking of the magnetic orders.", "The ground state's band edges weren't searched for again with spin–orbit coupling, so its gap with that may be too wide. The ground state's two gaps alone don't show whether spin–orbit coupling has inverted the bands.", "With moments on an open 5f shell, the gap in r²SCAN+rVV10 was typically one to two thirds of HSE06's in our tests, both without spin–orbit coupling, which may narrow them.", "With spin–orbit coupling a gap in r²SCAN+rVV10 is usually too narrow, unless the bands are inverted, so it needn't be nearer the real one than the gap without.", "r²SCAN+rVV10 can choose the wrong magnetic order, or give one to a crystal that really has none."], "caution": "The crystal's structure or ground state is in some doubt; see the notes after the results.", "values": {"mean_charges_e": {"Rb": 0.77, "Cr": 1.1, "Pu": 1.6, "Te": -1.1}, "mean_basin_volumes_Å3": {"Rb": 30.0, "Cr": 13.5, "Pu": 23.6, "Te": 47.0}}, "structure": {"cell": {"a": 7.735, "b": 13.403, "c": 8.732, "beta": 107.23}, "sites": [["Rb", "2a", 0, 0, 0], ["Rb", "4g", 0, 0.3241, 0], ["Cr", "2d", 0, 0.5, 0.5], ["Pu", "4h", 0, 0.1654, 0.5], ["Te", "4i", 0.2608, 0, 0.6971], ["Te", "8j", 0.2169, 0.3471, 0.6923]], "relaxed_in": "r²SCAN+rVV10", "starting_structure": "a calculated one from the Alexandria database"}, "ground_state": {"method": "r²SCAN+rVV10", "program": "our DFT code", "energy_above_hull_meV_per_atom": 38, "magnetic_order": "antiferromagnetic"}, "notes_on_the_results": {"notes": ["The remaining notes are on the crystal's structure and ground state.", "The ground state's moments on plutonium are the spins alone, without the orbital moments that spin–orbit coupling brings. The real moments on plutonium, and their order, may be quite different, or they may vanish.", "In its magnetic order, a distortion shifts atoms by up to 0.02 Å, which is averaged out in the structure that is given."]}, "run_times": {"this_property": ["Our DFT code, r²SCAN+rVV10 single point with Bader charges (48 atoms, 30 k-points, spin-polarised): 15 min on 16 vCPUs (Intel Xeon)."]}}